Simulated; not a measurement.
{"formula": "PtSe4", "space_group": "P2_1/c", "property": "band gap", "method": {"name": "HSE06, without phonons or spin–orbit coupling, but for the values that name the coupling", "program": "dft", "known_error": "In our tests HSE06 closed several narrow gaps, of up to 0.3 eV, and an optical one of 0.75 eV. A zero can also be false where the real crystal has a lower symmetry."}, "notes": ["The calculation keeps the crystal's symmetry, so it could miss a gap that needs orbitals or charges to order, or atoms to pair."], "values": {"band_gap_eV": 0.0, "band_gap_with_spin_orbit_eV": 0.0}, "structure": {"cell": {"a": 6.639, "b": 4.978, "c": 6.886, "beta": 91.82}, "sites": [["Pt", "2a", 0, 0, 0], ["Se", "4e", 0.2007, 0.1945, 0.2816], ["Se", "4e", 0.2866, 0.6763, 0.9822]], "relaxed_in": "r²SCAN+rVV10", "starting_structure": "a calculated one from the Alexandria database"}, "ground_state": {"method": "r²SCAN+rVV10", "program": "dft", "energy_above_hull_meV_per_atom": 64, "band_gap_eV": 0.0, "band_gap_with_spin_orbit_eV": 0.0, "magnetic_order": "none"}, "notes_on_the_results": {"notes": ["The valence and conduction bands overlap, by at least 0.14 eV.", "When HSE06 is made self-consistent with spin–orbit coupling, any gap is still under 0.05 eV."]}, "run_times": {"this_property": ["HSE06 single point with band energies (10 atoms, 64 k-points, bands at 2 k-points): 1.9 min on 16 vCPUs (AMD EPYC).", "HSE06 single point (10 atoms, 64 k-points): 81 s on 16 vCPUs (AMD EPYC).", "HSE06+SOC single point with band energies (10 atoms, 64 k-points, bands at 1 k-point): 11 min on 32 vCPUs (AMD EPYC).", "Together these used 6.6 vCPU-hours."]}}